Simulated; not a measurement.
{"formula": "SrCaZn2F8", "space_group": "I-4", "property": "spin–orbit splittings at the band edges", "method": {"name": "r²SCAN with spin–orbit coupling", "program": "dft", "known_error": "In our tests on 11 semiconductors with no atom heavier than tellurium, r²SCAN's split-off energies were typically 5% under the measured ones (in Carrier and Wei, arXiv:cond-mat/0403409), while its gaps are usually too narrow, and its spin splittings have had only one test against measurement (Sakano et al., arXiv:1205.3005)."}, "notes": ["The bands, and so the gap, were made self-consistent with spin–orbit coupling, with no atom moved.", "The remaining notes are on the crystal's structure and ground state.", "The gap of a halide in r²SCAN is typically 25 to 35% too narrow, by our tests."], "values": {"r²SCAN_gap_without_the_coupling_eV": 5.87, "r²SCAN_gap_with_the_coupling_eV": 5.87, "valence_top_at": "Γ", "conduction_bottom_at": "Γ", "valence_spin_splitting_meV": 0, "valence_spin_splitting_coefficient_α_eV_Å": "under 0.05", "conduction_spin_splitting_meV": 0, "conduction_spin_splitting_coefficient_α_eV_Å": "under 0.05"}, "structure": {"cell": {"a": 5.352, "c": 11.311}, "sites": [["Sr", "2a", 0, 0, 0], ["Ca", "2c", 0, 0.5, 0.25], ["Zn", "2b", 0, 0, 0.5], ["Zn", "2d", 0, 0.5, 0.75], ["F", "8g", 0.1619, 0.258, 0.4096], ["F", "8g", 0.1804, 0.756, 0.8332]], "relaxed_in": "r²SCAN", "starting_structure": "a calculated one from the Alexandria database"}, "ground_state": {"method": "r²SCAN", "program": "dft", "energy_above_hull_meV_per_atom": 20, "magnetic_order": "none"}, "notes_on_the_results": {"notes": ["Without the coupling, neither edge is a threefold level that lies clear of the other bands, so no split-off energy is given.", "Spins at the valence edge: the band's two branches lie within 1 meV of each other. Near Γ they have no splitting that is linear in k, or one with a coefficient under 0.05 eV Å. The fit gives about 0.013, which is too small to be resolved here.", "Spins at the conduction edge: the band's two branches lie within 1 meV of each other. Near Γ they have no splitting that is linear in k, or one with a coefficient under 0.05 eV Å."]}, "run_times": {"this_property": ["r²SCAN+SOC single point with band energies (12 atoms, 75 k-points, with a search for the band edges over many further k-points): 30 s on 16 vCPUs (AMD EPYC)."]}}